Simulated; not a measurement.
{"formula": "Ta5Ga3", "space_group": "I4/mcm", "property": "shifts of the vibrations at Γ with pressure", "method": {"name": "harmonic modes at Γ, from force constants by perturbation theory in r²SCAN, in cells with 2% less and more volume, with the shape and atoms relaxed", "program": "The DFT code, with our own scripts for the modes and their slopes", "known_error": "In our only test on a metal, Sb, the slope was nearly twice the measured one, while in 14 insulators without moments, half of 62 measured slopes, all under 10 cm⁻¹ per GPa, were met within 0.4."}, "notes": ["A Grüneisen parameter is −d ln ν/d ln V, and a slope is that times the frequency over the bulk modulus, both at zero pressure and 0 K.", "In our tests, two codes' Grüneisen parameters differed by up to 0.15 for lines above 170 cm⁻¹, and mostly by up to 0.4 for those from 90 to 150, and none under 90 was compared. For a line near 90 cm⁻¹ that pressure softens fast, they were −5.9 and −4.4.", "In our tests on 20 non-magnetic metals in r²SCAN, 1.5 times the k-points along each axis changed the highest line's Grüneisen parameter by 3% or less in 18, and by 10 and 14% in the other two.", "The k-points can move a metal's low modes far: in our tests a denser mesh raised one by half in one metal, and made a large imaginary one real in another.", "The values leave out spin–orbit coupling."], "caution": "Some of these results are doubtful; see the notes after them.", "values": {"highest_mode_slope_cm-1_per_GPa": 2.6, "highest_mode_gruneisen_parameter": 1.7, "least_gruneisen_parameter_of_modes_from_50_cm-1": 1.2, "modes": [{"frequency_cm-1": 53, "symmetry": "Eg", "allowed_in": "Raman", "gruneisen_parameter": 3.0, "slope_cm-1_per_GPa": 0.8, "kinetic_energy_and_motion": "Ta 78%, Ga 22%"}, {"frequency_cm-1": 70, "symmetry": "A2g", "allowed_in": "neither Raman nor infrared", "gruneisen_parameter": 3.1, "slope_cm-1_per_GPa": 1.1, "kinetic_energy_and_motion": "Ta 94%"}, {"frequency_cm-1": 94, "symmetry": "Eu", "allowed_in": "infrared", "gruneisen_parameter": 1.9, "slope_cm-1_per_GPa": 0.9, "kinetic_energy_and_motion": "Ta 82%, Ga 18%"}, {"frequency_cm-1": 94, "symmetry": "B1g", "allowed_in": "Raman", "gruneisen_parameter": 1.3, "slope_cm-1_per_GPa": 0.6, "kinetic_energy_and_motion": "Ta 72%, Ga 28%"}, {"frequency_cm-1": 99, "symmetry": "B2u", "allowed_in": "neither Raman nor infrared", "gruneisen_parameter": 2.2, "slope_cm-1_per_GPa": 1.1, "kinetic_energy_and_motion": "Ta 100%"}, {"frequency_cm-1": 105, "symmetry": "A2u", "allowed_in": "infrared", "gruneisen_parameter": 1.6, "slope_cm-1_per_GPa": 0.8, "kinetic_energy_and_motion": "Ta 94%"}, {"frequency_cm-1": 106, "symmetry": "Eg", "allowed_in": "Raman", "gruneisen_parameter": 2.0, "slope_cm-1_per_GPa": 1.1, "kinetic_energy_and_motion": "Ta 95%"}, {"frequency_cm-1": 108, "symmetry": "B1u", "allowed_in": "neither Raman nor infrared", "gruneisen_parameter": 2.3, "slope_cm-1_per_GPa": 1.3, "kinetic_energy_and_motion": "Ta 76%, Ga 24%"}, {"frequency_cm-1": 119, "symmetry": "Eu", "allowed_in": "infrared", "gruneisen_parameter": 1.6, "slope_cm-1_per_GPa": 1.0, "kinetic_energy_and_motion": "Ta 87%"}, {"frequency_cm-1": 120, "symmetry": "B2g", "allowed_in": "Raman", "gruneisen_parameter": 2.2, "slope_cm-1_per_GPa": 1.3, "kinetic_energy_and_motion": "Ta 99%"}, {"frequency_cm-1": 123, "symmetry": "Eg", "allowed_in": "Raman", "gruneisen_parameter": 1.3, "slope_cm-1_per_GPa": 0.8, "kinetic_energy_and_motion": "Ta 94%"}, {"frequency_cm-1": 125, "symmetry": "A1g", "allowed_in": "Raman", "gruneisen_parameter": 1.7, "slope_cm-1_per_GPa": 1.1, "kinetic_energy_and_motion": "Ta 88%"}, {"frequency_cm-1": 129, "symmetry": "A1u", "allowed_in": "neither Raman nor infrared", "gruneisen_parameter": 2.9, "slope_cm-1_per_GPa": 1.9, "kinetic_energy_and_motion": "Ta 100%"}, {"frequency_cm-1": 131, "symmetry": "A2g", "allowed_in": "neither Raman nor infrared", "gruneisen_parameter": 1.2, "slope_cm-1_per_GPa": 0.8, "kinetic_energy_and_motion": "Ta 96%"}, {"frequency_cm-1": 139, "symmetry": "B1g", "allowed_in": "Raman", "gruneisen_parameter": 1.6, "slope_cm-1_per_GPa": 1.1, "kinetic_energy_and_motion": "Ta 97%"}, {"frequency_cm-1": 142, "symmetry": "Eu", "allowed_in": "infrared", "gruneisen_parameter": 1.9, "slope_cm-1_per_GPa": 1.4, "kinetic_energy_and_motion": "Ta 100%"}, {"frequency_cm-1": 149, "symmetry": "A1g", "allowed_in": "Raman", "gruneisen_parameter": 2.5, "slope_cm-1_per_GPa": 1.9, "kinetic_energy_and_motion": "Ta 95%"}, {"frequency_cm-1": 159, "symmetry": "Eu", "allowed_in": "infrared", "gruneisen_parameter": 1.9, "slope_cm-1_per_GPa": 1.5, "kinetic_energy_and_motion": "Ta 98%"}, {"frequency_cm-1": 161, "symmetry": "A2u", "allowed_in": "infrared", "gruneisen_parameter": 1.9, "slope_cm-1_per_GPa": 1.5, "kinetic_energy_and_motion": "Ga 86%"}, {"frequency_cm-1": 162, "symmetry": "B2g", "allowed_in": "Raman", "gruneisen_parameter": 1.6, "slope_cm-1_per_GPa": 1.3, "kinetic_energy_and_motion": "Ta 95%"}, {"frequency_cm-1": 170, "symmetry": "B1u", "allowed_in": "neither Raman nor infrared", "gruneisen_parameter": 2.08, "slope_cm-1_per_GPa": 1.8, "kinetic_energy_and_motion": "Ga 76%, Ta 24%"}, {"frequency_cm-1": 177, "symmetry": "Eg", "allowed_in": "Raman", "gruneisen_parameter": 1.94, "slope_cm-1_per_GPa": 1.8, "kinetic_energy_and_motion": "Ga 80%, Ta 20%"}, {"frequency_cm-1": 187, "symmetry": "A2u", "allowed_in": "infrared", "gruneisen_parameter": 1.41, "slope_cm-1_per_GPa": 1.4, "kinetic_energy_and_motion": "Ga 89%"}, {"frequency_cm-1": 213, "symmetry": "A2g", "allowed_in": "neither Raman nor infrared", "gruneisen_parameter": 1.39, "slope_cm-1_per_GPa": 1.5, "kinetic_energy_and_motion": "Ga 96%"}, {"frequency_cm-1": 227, "symmetry": "Eu", "allowed_in": "infrared", "gruneisen_parameter": 1.49, "slope_cm-1_per_GPa": 1.7, "kinetic_energy_and_motion": "Ga 83%, Ta 17%"}, {"frequency_cm-1": 232, "symmetry": "Eg", "allowed_in": "Raman", "gruneisen_parameter": 1.6, "slope_cm-1_per_GPa": 1.9, "kinetic_energy_and_motion": "Ga 87%"}, {"frequency_cm-1": 236, "symmetry": "B2g", "allowed_in": "Raman", "gruneisen_parameter": 1.41, "slope_cm-1_per_GPa": 1.7, "kinetic_energy_and_motion": "Ga 70%, Ta 30%"}, {"frequency_cm-1": 244, "symmetry": "B1g", "allowed_in": "Raman", "gruneisen_parameter": 1.47, "slope_cm-1_per_GPa": 1.8, "kinetic_energy_and_motion": "Ga 69%, Ta 31%"}, {"frequency_cm-1": 244, "symmetry": "Eu", "allowed_in": "infrared", "gruneisen_parameter": 1.68, "slope_cm-1_per_GPa": 2.1, "kinetic_energy_and_motion": "Ga 83%, Ta 17%"}, {"frequency_cm-1": 253, "symmetry": "A1g", "allowed_in": "Raman", "gruneisen_parameter": 1.7, "slope_cm-1_per_GPa": 2.2, "kinetic_energy_and_motion": "Ga 82%, Ta 18%"}, {"frequency_cm-1": 254, "symmetry": "Eu", "allowed_in": "infrared", "gruneisen_parameter": 1.69, "slope_cm-1_per_GPa": 2.2, "kinetic_energy_and_motion": "Ga 80%, Ta 20%"}, {"frequency_cm-1": 272, "symmetry": "B2g", "allowed_in": "Raman", "gruneisen_parameter": 1.55, "slope_cm-1_per_GPa": 2.2, "kinetic_energy_and_motion": "Ta 77%, Ga 23%"}, {"frequency_cm-1": 297, "symmetry": "A2g", "allowed_in": "neither Raman nor infrared", "gruneisen_parameter": 1.7, "slope_cm-1_per_GPa": 2.6, "kinetic_energy_and_motion": "Ga 94%"}], "bulk_modulus_GPa": 195, "percent_change_of_axes_for_1_percent_of_volume": {"a": 0.3, "c": 0.39}}, "structure": {"cell": {"a": 10.207, "c": 5.095}, "sites": [["Ta", "4b", 0, 0.5, 0.25], ["Ta", "16k", 0.0756, 0.2215, 0], ["Ga", "4a", 0, 0, 0.25], ["Ga", "8h", 0.1654, 0.6654, 0]], "relaxed_in": "r²SCAN", "starting_structure": "a calculated one from the Materials Project"}, "ground_state": {"method": "r²SCAN", "program": "dft", "energy_above_hull_meV_per_atom": 14, "magnetic_order": "none"}, "notes_on_the_results": {"notes": ["If it's really a metal, free electrons largely hide the infrared lines.", "A separate calculation of its harmonic spectrum, by frozen waves, found no imaginary mode at its own wavevectors."]}, "run_times": {"this_property": ["r²SCAN relaxation in a fixed cell, 5 runs (16 atoms, 320 k-points): from 10 s (1 step) to 16 s (2 steps) on 16 vCPUs (AMD EPYC), summing to 72 s.", "r²SCAN DFPT Γ-point phonons with their ground state, 3 runs (16 atoms, 320 k-points): 24 to 29 min each on 16 vCPUs (AMD EPYC), summing to 80 min.", "Together these used 22 vCPU-hours."]}}